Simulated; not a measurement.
{"subject": "Diffusion of one Nb adatom on bare InP(110)", "series": ["Adatoms on bare InP(110), in which the adatom changes", "Nb adatoms on bare faces of compounds and semiconductors, in which the substrate changes"], "substrate": "The cell has In₃₀P₃₀ and one adatom, in 12.49 × 11.77 Å at 90°, and is 24.3 Å high. The slab was cut from the bulk crystal, with 5 atomic layers and a bare, relaxed back. The lowest 2 are held. Its lattice constants are r²SCAN+rVV10's. The clean slab was relaxed in each semilocal method, also from one random shake, which found nothing lower by over 0.02 eV.", "method": {"r²SCAN+rVV10": "Plane-wave PAW in the DFT code, with a cutoff of 450 eV (the middle of a smooth one), 2 × 2 k-points shifted off Γ, Gaussian smearing of 0.01 eV extrapolated to zero, and a dipole correction. Spin is collinear, with a free moment. Each site and saddle is converged to 0.03 eV/Å on DFT's own forces, and each saddle's DFT curvature along its path is negative or nearly zero, unless a doubt says otherwise. Forces had an SCF tolerance of 1e-6 eV an atom, which is looser than the default. Each energy had the default, and the program's search for lower electronic states.", "rev-vdW-DF2": "Converged in the same way in the same cell, with a cutoff of 420 eV. r²SCAN+rVV10's points didn't give its barriers, so it had a search of its own, from those paths.", "PBEsol": "Converged in the same way in the same cell, with a cutoff of 420 eV. r²SCAN+rVV10's points didn't give its barriers, so it had a search of its own, from those paths.", "HSE06+D3(BJ)": "Single points on r²SCAN+rVV10's structures, at 420 eV, with the search for lower electronic states. D3 has its published weights, under which its coefficients can jump along a path, so the barriers are HSE06's without it. Only each route's highest saddle was repeated.", "search": "The learned potential PET-MAD-S v1.6.0 and then PET-OMat-S v1.0.0, corrected to this case's 72 r²SCAN+rVV10 points, proposed the structures. From 17 unlike places it found 2 sites and traced 3 paths between sites. Exchange with the surface's atoms isn't covered. Every energy here is DFT's, but which sites a saddle joins, and the stability of each point in other directions, rest on that corrected potential. Its last rounds also let routes stop at minima beneath the surface that lie above the lowest site, and those then count among its sites.", "left_out": "The energies have no zero-point or thermal part, and no spin–orbit coupling. The cell is neutral, and the surface has no defects but those named."}, "known_errors": ["Against 87 measured barriers on flat faces, mostly of metals, r²SCAN+rVV10's median error is 26% (0.08 eV), more often too high than too low, which misses our mark of 20%. Between cases that share an adatom or a substrate and differ by over 0.1 eV, it has the right order in 169 of 186 pairs, with a mean error of 47% of the mean difference. The measurements have errors too, and those of different laboratories sometimes differ severalfold. Only 9 of them aren't on metals (Ge(001), Si(001), TiO2(110), graphene), and there the median error is 31% (0.09 eV), or 26% in PBEsol.", "Against 26 measured adsorption energies of metal atoms, nearly all on metals, r²SCAN+rVV10's median error is 26% (0.53 eV; always guessing the measured median gives 15%), and it binds too strongly in 21. That misses our mark of 10%.", "A harder search from other starts, begun on another potential, was made for 19 random cases of this sort (4 slower ones, on the less symmetric faces above all, had not ended, and may do worse). It changed 1 of 18 barriers by over 0.03 eV (+0.12 eV), and 3 more had a value in only one of the searches. Rearranged structures are only met by chance, and it met one over 0.1 eV below the usual search's lowest in 4 of those cases. In one its lowest site was 0.1 eV (3%) lower.", "Thicker or wider slabs of this sort weren't tried with an adatom."], "meanings": "An adsorption energy is from the clean slab and the free atom, and is negative where the atom binds. A barrier for hopping is the highest saddle on the lowest route that was found from the adatom's lowest site to a copy of it, less that site's energy. A structure counts as rearranged, and not as a site, if an atom of the slab has left its place, or if the adatom lies over 2 Å below where it would touch the slab from above (by covalent radii).", "doubts": ["Some of these results are doubtful; see the notes after them."], "energies_eV": {"barrier for hopping, in the easiest direction": {"PBEsol": 1.448}, "adsorption energy": {"r²SCAN+rVV10": -3.732, "rev-vdW-DF2": -4.473, "PBEsol": -5.419, "HSE06+D3(BJ)": -3.696}, "adsorption energy in the rearranged structure": {"r²SCAN+rVV10": -4.988}}, "not_found": ["rev-vdW-DF2 has no barrier for hopping in the easiest direction, as it didn't converge on a saddle at the top of the path.", "The barrier for hopping in the easiest direction isn't given in r²SCAN+rVV10 and HSE06, as r²SCAN+rVV10's lowest route runs below the site from which it starts, by 0.72 eV on the corrected potential, so the atom may be trapped on the way. That route's top lies 0.41 and 0.28 eV above the site.", "r²SCAN+rVV10 has no barrier for hopping in any other direction, as it didn't converge on a saddle at the top of the path.", "rev-vdW-DF2 has no barrier for hopping in any other direction, as the paths that were tried lead down into a rearranged structure.", "PBEsol has no barrier for hopping in any other direction, as the paths that were tried lead down into a rearranged structure."], "agreement_between_methods": ["The adsorption energy spans 1.723 eV among these 4 methods, or 40% of their mean size.", "They agree on the sign of each energy that more than one of them gives."], "sites_and_saddles_in_r²SCAN+rVV10": {"lowest site": {"nearest_neighbours_A": "2 P at 2.43, 1 P at 2.63, 1 In at 2.68, 1 In at 2.91, 2 In at 3.00", "height_over_the_clean_slab's_outermost_atom_A": -0.21, "most_displaced_atom_of_the_slab": "In, by 0.68 Å", "adatom's_Bader_charge_e": 1.03, "adatom's_Hirshfeld_moment_muB": 0.7, "cell's_moment_muB": 1.0, "highest_filled_and_lowest_empty_level_at_the_sampled_k_points_from_the_vacuum_eV": {"r²SCAN+rVV10": [-4.56, -4.08], "HSE06+D3(BJ)": [-4.71, -3.92]}, "atoms_around_the_adatom_A": "Nb 0.00 0.00 0.00; P 2.09 -1.15 0.41; P -2.10 -1.15 0.41; P 0.00 1.48 -2.17; In 0.00 -2.50 -0.96; In 0.00 2.91 0.12; In 2.07 -0.04 -2.17; In -2.07 -0.04 -2.17"}, "saddle of the hop in the easiest direction, whose barrier isn't given": {"energy_over_the_lowest_site_eV": 0.41, "nearest_neighbours_A": "1 P at 2.48, 1 P at 2.62, 1 In at 2.72, 1 In at 3.05", "height_over_the_clean_slab's_outermost_atom_A": -0.03, "most_displaced_atom_of_the_slab": "In, by 1.24 Å, with its neighbours 1 P at 2.48, 1 Nb at 2.72 Å", "adatom's_Bader_charge_e": 0.96, "adatom's_Hirshfeld_moment_muB": 2.3, "cell's_moment_muB": 3.0, "highest_filled_and_lowest_empty_level_at_the_sampled_k_points_from_the_vacuum_eV": {"r²SCAN+rVV10": [-4.38, -3.81], "HSE06+D3(BJ)": [-4.57, -3.56]}, "adatom's_rough_share_of_the_motion_along_the_path": 0.82, "atoms_around_the_adatom_A": "Nb 0.00 0.00 0.00; P -0.52 0.58 -2.36; P 1.54 -2.12 -0.08; In -1.37 2.33 0.31; In 1.57 -0.88 -2.47; P -2.38 -1.99 -0.03; P 1.21 3.28 0.02; In -2.58 -0.84 -2.36; In -0.48 -3.51 -0.66"}, "other site 1": {"energy_over_the_lowest_site_eV": 0.518, "nearest_neighbours_A": "1 P at 2.20, 2 In at 2.77", "height_over_the_clean_slab's_outermost_atom_A": 1.4, "most_displaced_atom_of_the_slab": "In, by 0.66 Å", "adatom's_Bader_charge_e": 0.75, "adatom's_Hirshfeld_moment_muB": 1.22, "cell's_moment_muB": 1.0, "highest_filled_and_lowest_empty_level_at_the_sampled_k_points_from_the_vacuum_eV": {"r²SCAN+rVV10": [-4.68, -3.32]}, "atoms_around_the_adatom_A": "Nb 0.00 0.00 0.00; P 0.00 1.66 -1.45; In 2.24 -0.30 -1.61; In -2.24 -0.30 -1.61; P -4.16 1.35 -1.38; P 4.16 1.35 -1.38; P 2.09 -1.72 -3.73; P -2.09 -1.72 -3.73"}, "rearranged structure": {"energy_over_the_lowest_site_eV": -1.256, "nearest_neighbours_A": "3 P at 2.47, 1 In at 2.97", "height_over_the_clean_slab's_outermost_atom_A": -0.39, "most_displaced_atom_of_the_slab": "In, by 3.35 Å, with its neighbours 1 Nb at 2.97 Å", "adatom's_Bader_charge_e": 1.1, "adatom's_Hirshfeld_moment_muB": 1.89, "cell's_moment_muB": 3.0, "highest_filled_and_lowest_empty_level_at_the_sampled_k_points_from_the_vacuum_eV": {"r²SCAN+rVV10": [-4.32, -3.66]}, "atoms_around_the_adatom_A": "Nb 0.00 0.00 0.00; P -2.01 1.37 0.40; P 2.01 1.37 0.40; P 0.00 -1.54 -1.93; In 0.00 -2.51 1.59; In 2.07 2.69 -1.78; In -2.07 2.69 -1.79; In 0.00 -0.10 -4.01; In -2.05 -3.07 -1.90; In 2.05 -3.07 -1.90; In 4.16 0.27 -0.22; In -4.16 0.27 -0.22"}}, "in_the_other_searches": {"rev-vdW-DF2": {"lowest site": {"nearest_neighbours_A": "2 P at 2.40, 1 P at 2.59, 1 In at 2.69, 1 In at 2.91, 1 In at 3.00, 1 In at 3.01", "size_of_the_adatom's_moment_muB": 0.42}}, "PBEsol": {"lowest site": {"nearest_neighbours_A": "1 P at 2.36, 2 P at 2.37, 1 In at 2.86, 2 In at 3.00", "size_of_the_adatom's_moment_muB": 0.55}, "saddle of the easiest hop": {"nearest_neighbours_A": "1 P at 2.40, 1 P at 2.46, 1 P at 2.52, 1 In at 2.59, 1 In at 2.96, 1 In at 2.98", "size_of_the_adatom's_moment_muB": 0.52}}}, "clean_surface": {"band_edges_on_a_Γ_centred_2x2_mesh_from_the_vacuum_eV": {"r²SCAN+rVV10": [-5.41, -4.07], "HSE06+D3(BJ)": [-5.6, -3.91]}, "the_same_at_the_k_points_of_the_adatom's_runs,_which_can_miss_the_edges": {"r²SCAN+rVV10": [-5.66, -3.79], "HSE06+D3(BJ)": [-5.86, -3.61]}}, "free_atom": {"moment_muB": {"r²SCAN+rVV10": 5.0, "rev-vdW-DF2": 5.0, "PBEsol": 5.0, "HSE06+D3(BJ)": 5.0}, "has_fractional_occupations_in": ["rev-vdW-DF2", "PBEsol"]}, "notes_on_the_results": {"doubts": ["In r²SCAN+rVV10 another search's lowest site relaxed into a rearranged structure, 0.78 eV under its own. So its barriers are those of a metastable adatom.", "In rev-vdW-DF2 another search's lowest site relaxed into a rearranged structure, 0.92 eV under its own. So its barriers are those of a metastable adatom.", "In PBEsol another search's lowest site relaxed into a rearranged structure, 0.20 eV under its own. So its barriers are those of a metastable adatom.", "rev-vdW-DF2 converged on a lower minimum than the one given, which the search's last paths don't include, so it may have missed a lower site.", "The search met a structure in which the atom has gone beneath the surface, or displaced or reacted with its atoms, and which is 1.26 eV lower in r²SCAN+rVV10, 1.91 eV lower in rev-vdW-DF2 and 0.83 eV lower in PBEsol. So any barriers are those of a metastable adatom, and the barrier to that structure, which wasn't calculated, may be lower.", "In r²SCAN+rVV10, rev-vdW-DF2 and PBEsol a path between sites that is lower than the hop leads down into a rearranged structure, on the corrected potential. It wasn't counted as a hop, so the atom may well sink or react before it hops, and no rates are given.", "At the lowest site the atom lies within the top layers, with six or more of their atoms around it, so it is no ordinary adatom.", "In r²SCAN+rVV10 and HSE06+D3(BJ) the spin differs between a site and its saddle. The barrier assumes that it changes freely, and a crossing of the two states elsewhere on the path could lie higher."]}, "run_times": ["r²SCAN+rVV10 relaxation of a clean slab (60 atoms): 77 s on 16 vCPUs (AMD EPYC).", "search for sites and paths on the learned potential PET-MAD-S v1.6.0 (61 atoms): 647 s on 8 vCPUs (AMD EPYC).", "r²SCAN+rVV10 single points that steer the search in the DFT code, 11 runs (61 atoms): 15 to 28 s each on one H100.", "search for sites and paths on the learned potential PET-OMat-S v1.0.0, corrected to the DFT points so far, 21 runs (61 atoms): 239 to 2,652 s each on 8 vCPUs (AMD EPYC, Intel Xeon).", "r²SCAN+rVV10 points that settle a minimum, and its search for lower states, in the DFT code, 5 runs (61 atoms): 28 to 69 s each on one H100.", "r²SCAN+rVV10 points that settle a saddle, and its search for lower states, in the DFT code, 8 runs (61 atoms): 27 to 46 s each on one H100.", "r²SCAN+rVV10 single point of a clean slab, with the search for lower states, in the DFT code (60 atoms): 274 s on 16 vCPUs (Intel Xeon).", "r²SCAN+rVV10 states of a free atom in the DFT code (1 atoms): 89 s on 8 vCPUs (AMD EPYC).", "r²SCAN+rVV10 single point of a clean slab, for its band edges, in the DFT code (60 atoms): 9 s on one H200.", "r²SCAN+rVV10 single points for the adatom's vibrations in the DFT code, 2 runs (61 atoms): 22 to 24 s each on one H100.", "rev-vdW-DF2 relaxation of a clean slab, 2 runs (60 atoms): 17 to 62 s each on 16 vCPUs (AMD EPYC).", "rev-vdW-DF2 single point of a clean slab, with the search for lower states, in the DFT code (60 atoms): 73 s on 16 vCPUs (AMD EPYC).", "rev-vdW-DF2 states of a free atom in the DFT code (1 atoms): 267 s on 8 vCPUs (AMD EPYC).", "rev-vdW-DF2 points that settle a minimum, and its search for lower states, in the DFT code, 6 runs (61 atoms): 33 to 65 s each on one H100.", "rev-vdW-DF2 points that settle a saddle, and its search for lower states, in the DFT code, 5 runs (61 atoms): 30 to 44 s each on one H100.", "rev-vdW-DF2 single points that steer the search in the DFT code, 9 runs (61 atoms): 11 to 27 s each on one H100.", "PBEsol relaxation of a clean slab, 2 runs (60 atoms): 11 to 44 s each on 16 vCPUs (AMD EPYC).", "PBEsol single point of a clean slab, with the search for lower states, in the DFT code (60 atoms): 38 s on 16 vCPUs (AMD EPYC).", "PBEsol states of a free atom in the DFT code (1 atoms): 28 s on 8 vCPUs (AMD EPYC).", "PBEsol points that settle a minimum, and its search for lower states, in the DFT code, 11 runs (61 atoms): 25 to 65 s each on one H100.", "PBEsol points that settle a saddle, and its search for lower states, in the DFT code, 8 runs (61 atoms): 25 to 63 s each on one H100.", "PBEsol single points that steer the search in the DFT code, 29 runs (61 atoms): 10 to 26 s each on one H100.", "search for sites and paths on the learned potential PET-OMat-S v1.0.0, corrected to the DFT points so far, 6 runs (61 atoms): 451 to 2,619 s each on 16 vCPUs (AMD EPYC).", "HSE06+D3(BJ) single point of a clean slab, with the search for lower states, in the DFT code (60 atoms): 29 s on one H200.", "HSE06+D3(BJ) states of a free atom in the DFT code (1 atoms): 329 s on 8 vCPUs (AMD EPYC 9755).", "HSE06+D3(BJ) single point of a clean slab, for its band edges, in the DFT code (60 atoms): 9 s on one H200.", "HSE06+D3(BJ) single points, with the search for lower states, in the DFT code (61 atoms): 71 s on one H100."]}